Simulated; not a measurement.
{"formula": "ZrNi", "space_group": "Cmcm", "property": "relaxed structure and ground state", "method": {"name": "r²SCAN-L", "program": "VASP 6.6.1", "in_general": "The crystal is relaxed with density functional theory in VASP, a plane-wave PAW code, using r²SCAN-L, a meta-GGA functional that takes the density's Laplacian in place of the orbitals' kinetic energy, with spin. DFT starts from a learned potential's guess (PET-MAD or PET-OMat) where that lies near the starting structure, and from the starting structure too where the guess goes far. A few collinear magnetic orders are tried wherever a moment survives, and the relaxation keeps the starting symmetry unless such an order lowers it. All this is at 0 K, for perfectly ordered crystals, without zero-point energy, spin–orbit coupling, a Hubbard U or long-range dispersion forces. VASP gives the energies, forces and stresses, and our own optimiser moves the atoms and the cell, with the stress corrected for the finite cutoff. With moments it converges badly in VASP at these settings. In our tests on 16 small magnets a tenth of its runs failed, and only four crystals had a result after four or more hours on 16 CPUs. Four elements that it doesn't take here converged in it to energies that seem too low by over 0.1 eV per atom, and a compound could do the same.", "caveats": ["In our tests this functional took one or more elements, which it isn't run on, to energies that seem too low by over 0.1 eV per atom. A compound could do the same."]}, "caution": "Some of these results are doubtful; see the notes after them.", "structure": {"cell": {"a": 3.297, "b": 10.007, "c": 4.058}, "sites": [["Zr", "4c", 0, 0.1387, 0.25], ["Ni", "4c", 0, 0.4165, 0.25]], "relaxed_in": "r²SCAN-L", "starting_structure": "a measured one from the Crystallography Open Database", "before_relaxation": {"space_group": "Cmcm", "cell": {"a": 3.268, "b": 9.937, "c": 4.101}, "sites": [["Zr", "4c", 0, 0.1391, 0.25], ["Ni", "4c", 0, 0.4183, 0.25]]}}, "values": {"volume_Å3_per_atom": 16.74, "density_g_per_cm3": 7.44, "formation_energy_eV_per_atom": -0.461, "band_gap_eV": 0.0, "magnetic_order": "none"}, "measured": ["Measured at an unlisted temperature: a = 3.268 Å, b = 9.937 Å and c = 4.101 Å (Kirkpatrick et al., Acta Crystallographica 15, 252, 1962; COD 2310219). The relaxed volume is 0.5% larger. In the measured cell, the relaxed fractional coordinates put every atom within 0.02 Å of its measured place."], "notes_on_the_results": {"notes": ["Relaxed ZrNi: space group Cmcm, 4 atoms in the primitive cell, 16.74 Å³ per atom, 7.44 g/cm³", "Neighbours: Zr has 7 Ni (4 at 2.67, 2 at 2.77 and 1 at 2.78 Å) and 8 Zr (2 at 3.30 and 6 at 3.44 Å). Ni has 2 Ni at 2.63 Å and 7 Zr (4 at 2.67, 2 at 2.77 and 1 at 2.78 Å).", "Formation energy: −0.461 eV per atom, from hcp Zr (space group P6_3/mmc) and ferromagnetic fcc Ni (space group Fm-3m).", "Magnetism: no moments. No lower state came from starting with parallel or opposed spins. But a rougher run with a net moment of 1 μB held in the primitive cell lay 11.2 meV per atom lower, so a state with moments probably lies lower. The largest moment on an atom in the run that had moments, 0.16 μB, counts as the crystal's, although the results here are for the state without any.", "Band gap (r²SCAN-L): none, so it is a metal. The density of states at the Fermi level, averaged over about 0.1 eV, is 0.56 per eV per atom."], "on_the_method": {"caveats": ["Magnetism: no moments. No lower state came from starting with parallel or opposed spins. But a rougher run with a net moment of 1 μB held in the primitive cell lay 11.2 meV per atom lower, so a state with moments probably lies lower."]}}, "run_times": {"this_calculation": ["VASP, r²SCAN-L single point, 7 runs (4 atoms, light settings): from 87 s (384 k-points) to 5.7 min (420 k-points, spin-polarised) on 4 vCPUs (Intel Xeon), summing to 19 min.", "VASP, r²SCAN-L single point, 4 runs (8 atoms, spin-polarised, light settings): from 3.6 min to 8.8 min (both of those: 192 k-points) on 16 vCPUs, summing to 24 min.", "The learned potential PET-OMat, finite-difference Hessian to precondition DFT's relaxation, 2 runs (4 atoms): 11 s each on 4 vCPUs (Intel Xeon).", "VASP, r²SCAN-L relaxation, 2 runs (4 atoms, 4 steps): 3.8 min (270 k-points) and 9.5 min (1,600 k-points) on 16 vCPUs (Intel Xeon).", "VASP, r²SCAN-L single point with band energies (4 atoms, 648 k-points, bands at 268 k-points): 2.6 min on 16 vCPUs (Intel Xeon).", "Together these used 12 vCPU-hours."]}}